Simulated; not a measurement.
{"formula": "Na4GaRh3S8", "space_group": "R-3m", "property": "electric field gradients and quadrupole couplings", "method": {"name": "r²SCAN", "program": "dft", "known_error": "In our tests on 74 crystals, 83 quadrupole couplings of various elements lay typically 10% from the measured ones, and within 25% four times in five, though small ones can be far off."}, "notes": ["The gradients are for atoms at rest. Vzz is the tensor's principal value of largest size. A coupling is the size of eQVzz/h, for the isotope's tabulated quadrupole moment Q (Stone, IAEA, INDC(NDS)-0833, 2021). A site's number counts its element's sites in the structure's order.", "The remaining notes are on the crystal's structure and ground state.", "The gap in r²SCAN is typically 20 to 30% too narrow, by our tests."], "caution": "Some of these results are doubtful; see the notes after them.", "values": {"sites": {"Na1": {"Vzz_1e21_V_per_m2": -0.4, "asymmetry": 0.0, "isotope": "23Na", "quadrupole_coupling_size_MHz": 1.01, "highest_NQR_line_MHz": 0.507}, "Na2": {"Vzz_1e21_V_per_m2": -0.25, "asymmetry": 0.84, "isotope": "23Na", "quadrupole_coupling_size_MHz": 0.639, "highest_NQR_line_MHz": 0.355}, "Ga": {"Vzz_1e21_V_per_m2": 2.78, "asymmetry": 0.0, "Vzz_axis": "along c", "isotope": "69Ga", "quadrupole_coupling_size_MHz": 11.5, "highest_NQR_line_MHz": 5.74}, "Rh": {"Vzz_1e21_V_per_m2": 2.55, "asymmetry": 0.04}, "S1": {"Vzz_1e21_V_per_m2": -3.64, "asymmetry": 0.0, "isotope": "33S", "quadrupole_coupling_size_MHz": 6.11, "highest_NQR_line_MHz": 3.06}, "S2": {"Vzz_1e21_V_per_m2": -6.05, "asymmetry": 0.25, "isotope": "33S", "quadrupole_coupling_size_MHz": 10.2, "highest_NQR_line_MHz": 5.13}}}, "structure": {"cell": {"a": 7.207, "c": 19.038}, "sites": [["Na", "3a", 0, 0, 0], ["Na", "9e", 0.5, 0, 0], ["Ga", "3b", 0, 0, 0.5], ["Rh", "9d", 0.5, 0, 0.5], ["S", "6c", 0, 0, 0.2295], ["S", "18h", 0.1632, 0.8368, 0.1012]], "relaxed_in": "r²SCAN", "starting_structure": "a calculated one from the Alexandria database"}, "ground_state": {"method": "r²SCAN", "program": "dft", "energy_above_hull_meV_per_atom": 23, "magnetic_order": "none"}, "notes_on_the_results": {"notes": ["By Löwdin's projections, Ga's p orbital along the axis of Vzz holds 0.57 electrons, and the two across it 0.58 each on average. These counts move charge from anions to cations, so they compare only between sites with like neighbours, and to about 0.03 electron. In our tests an imbalance of under 0.2 electron followed the gradient poorly.", "Where the asymmetry is near 1, Vzz's sign and axis say little."]}, "run_times": {"this_property": ["r²SCAN single point with electric field gradients (16 atoms, 5×5×5 k-mesh): 17 s on 4 vCPUs (Intel Xeon).", "r²SCAN single point (16 atoms, 5×5×5 k-mesh): 16 s on 4 vCPUs (Intel Xeon).", "Together these used 2.2 vCPU-minutes."]}}